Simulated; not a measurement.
{"formula": "BaAg2O2", "space_group": "I4_1/amd", "property": "surface energy and band edges", "of": {"face": "(1 0 1)", "termination": "half a plane of Ag, with BaO at 0.61 Å beneath it as cut"}, "method": {"name": "r²SCAN on a slab, with HSE06 for the band edges that are marked so", "program": "dft", "known_error": "In our tests on ten faces, ionisation energies were on average 0.4 eV off in HSE06 and 0.8 in r²SCAN, and up to 1.1 and 1.7 too low (MgO), and seven faces' affinities 0.3 and 0.4 eV off on average, and up to 0.9 and 1.2; the surface energy is untested."}, "notes": ["The band edges are the crystal's own, and leave out the face's states in the gap.", "The cut leaves half of one plane on each side, and a face that ends in a whole plane can have very different values.", "The cut breaks 11.1 Ba–O (2.58 to 2.93 Å) and 2.8 Ag–O (2.08 Å) bonds per nm², besides 2.8 Ag–Ag (2.93 Å) contacts, for the two new faces together.", "The slab is bare and stoichiometric. A learned potential (PET-OMat) chose its cut and starting positions, from which r²SCAN relaxed it, with its middle held. A reconstruction may have been missed.", "The remaining notes are on the crystal's structure and ground state.", "r²SCAN puts Cu's and Ag's filled d levels too high, so such a compound's gap is typically 0.8 to 1.5 eV too narrow, and can close."], "caution": "Some of these results are doubtful; see the notes after them.", "structure": {"origin_choice": 2, "cell": {"a": 5.856, "c": 10.812}, "sites": [["Ag", "8c", 0, 0, 1], ["Ba", "4b", 0, 0.25, 0.375], ["O", "8e", 0, 0.25, 0.1363]], "relaxed_in": "r²SCAN", "starting_structure": "a calculated one from the Open Quantum Materials Database", "slab": {"atoms": 80, "thickness_A": 20.6, "surface_cell": {"a": 6.81, "b": 10.72, "gamma": 99.5}}}, "values": {"surface_energy_J_per_m2": 0.78, "ionisation_energy_eV": 3.9, "electron_affinity_eV": 1.74, "ionisation_energy_hse06_eV": 4.47, "electron_affinity_hse06_eV": 1.41, "gap_at_face_eV": 1.48, "filled_surface_states_above_valence_top_eV": 0.31, "empty_surface_states_below_conduction_bottom_eV": 0.37, "tensile_surface_stress_averaged_over_directions_N_per_m": 0.4, "outer_atoms_move_out_from_slab_middle_A": {"Ag": -0.7}}, "ground_state": {"method": "r²SCAN", "program": "dft", "energy_above_hull_meV_per_atom": 17, "magnetic_order": "none"}, "notes_on_the_results": {"notes": ["The surface stress isn't converged with thickness: a thinner slab gives 0.6 N/m.", "Another cut of this face, which the learned potential puts about as low or lower, wasn't calculated to the end or failed a check.", "The remaining notes are on the crystal's structure and ground state.", "The crystal's relaxation began in space group C2/c with 10 atoms in the primitive cell, and ended within 0.03 Å of the higher symmetry of space group I4_1/amd."]}, "run_times": {"this_property": ["The learned potential PET-OMat, first guess at the structure, which DFT may not use (10 atoms): 9 s on 4 vCPUs (AMD EPYC).", "The learned potential PET-OMat, screening and relaxations of candidate slabs, 3 runs (at most 128 atoms): from 2.2 min (1 face) to 12 min (12 faces) on 16 vCPUs (Intel Xeon), summing to 17 min.", "r²SCAN relaxation in a fixed cell, 6 runs (6 k-points, cell with vacuum): from 21 s (40 atoms, 6 steps) to 52 s (80 atoms, 7 steps) on 16 vCPUs (AMD EPYC), summing to 3.8 min.", "r²SCAN single point, 12 runs: from 15 s (40 atoms, 6 k-points, cell with vacuum) to 98 s (40 atoms, 80 k-points, cell with vacuum) on 16 vCPUs (AMD EPYC), summing to 6.5 min.", "r²SCAN single point, 4 runs: from 17 s (10 atoms, 72 k-points) to 39 s (20 atoms, 40 k-points) on 4 vCPUs (Intel Xeon), summing to 96 s.", "r²SCAN single point with band energies, 3 runs (cell with vacuum): from 81 s (80 atoms, 8 k-points, bands at 22 k-points) to 2.5 min (80 atoms, 6 k-points, bands at 17 k-points) on 16 vCPUs, summing to 5.2 min.", "r²SCAN single point with band energies, 2 runs (10 atoms, bands at 1 k-point): 12 s (45 k-points) and 15 s (60 k-points) on 4 vCPUs (Intel Xeon).", "HSE06 single point, 4 runs: from 23 s (10 atoms, 60 k-points) to 3.2 min (60 atoms, 6 k-points, cell with vacuum) on 16 vCPUs, summing to 6.7 min.", "Together these used 11 vCPU-hours.", "These runs were for 4 cuts of its faces together."]}}